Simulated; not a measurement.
{"series": "Wet etching of Al(OH)₂(H₂O)–OAl(OH)₂(H₂O), with 3 further water molecules", "what_changes": "the etchant", "about": "These values are gathered from the members' own records, and the series may have further members that aren't given here. A pair of members is compared in the methods that have both. The methods disagree on it if two put it in opposite orders, each by more than any stated margin, and it's otherwise too close to tell if one is within that margin. Signs are counted likewise. A percentage is null where the mean size is within the margin. Agreement between methods doesn't show that they're right.", "quantities": [{"quantity": "the free-energy barrier at 25 °C, in kJ/mol, as the largest rise from the separate reactants, their complex or an intermediate", "methods_and_checks": ["Each cluster is a free molecule, whose name gives the bond that breaks after a dash, or as atoms 1 and 2 of its SMILES, and one step's rate isn't a film's etch rate. The functionals' values are def2-TZVPD single points by PySCF 2.15.1, in SMD water unless another continuum is named, on B3LYP-D4's structures, which a learned potential proposed, and with B3LYP-D4's vibrations. Any CCSD(T) is Psi4 1.11's DLPNO, with MP2's correction to the basis limit and ωB97M-V's solvation. The separate reactants are the cluster alone, and the etchant with its waters, each at 1 mol/L but for water, which is pure. Every method's barrier is along the path whose top is the lowest found by ωB97M-V, though it may start from a minimum beside that path, and every method's highest free energy is on that same path, which needn't be the lowest by the other methods. These calculations missed their check against measurements. ωB97M-V's barriers are 13 kJ/mol (17%) off on average for molecules in water, and order 49 of 53 clearly different pairs rightly, but its differences are about as far off as the measured ones are large. Against films' etch rates it's 27 kJ/mol (30%) off for Si, Ge and their compounds, and 44 (54%) too low for metals' oxides. It orders only 24 of 35 clear pairs of films rightly, and wrongly makes nitride faster than silica in dilute HF, and Ge slower than Si in H₂O₂.", "A metal starts with at most four neighbours here, fewer than it has in many solids, and so may react far more easily than its film. Its levels include its uptake of water, which is taken to be fast, so they aren't like for like with a nonmetal's. It can take up only the case's own few waters, which it shares with any second metal, so it may still have too few.", {"for": ["OH⁻", "H₃O⁺ (hydrolysis)", "water, helped by NH₃"], "about": "Water's own path also runs in such a bath, so a barrier above water's doesn't mean that this etchant slows the step."}, {"for": ["H₂SO₄", "HCl", "HBr"], "about": "The etchant's parts start together, and the cost of bringing them together from a dilute bath is left out."}], "members": [{"member": "water", "note": "Hydrolysis. The cluster's form has OH(Al) and OH(Al)(Al) in place of the named form's O(Al)(Al) and OH₂(Al), since none was found that is clearly lower by ωB97M-V.", "ωB97M-V": 36.7, "PBE0-D3(BJ)": 30.9, "r²SCAN-D4": 32.6, "LC-ωPBE-D3(BJ)": 34.9, "CCSD(T)": 38.4, "ωB97M-V in C-PCM": 30.9}, {"member": "OH⁻", "note": "Hydrolysis. The cluster's form has OH(Al) and OH(Al)(Al) in place of the named form's O(Al)(Al) and OH₂(Al), since none was found that is clearly lower by ωB97M-V.", "ωB97M-V": 28.9, "PBE0-D3(BJ)": 30.9, "r²SCAN-D4": 27.1, "LC-ωPBE-D3(BJ)": 28.5, "CCSD(T)": 32.1, "ωB97M-V in C-PCM": 26.9}, {"member": "H₃O⁺ (hydrolysis)", "note": "Hydrolysis. The cluster's form has OH(Al) and OH(Al)(Al) in place of the named form's O(Al)(Al) and OH₂(Al), since none was found that is clearly lower by ωB97M-V.", "ωB97M-V": 54.9, "PBE0-D3(BJ)": 49.9, "r²SCAN-D4": 47.7, "LC-ωPBE-D3(BJ)": 53.4, "CCSD(T)": 58.4, "ωB97M-V in C-PCM": 70.2}, {"member": "H₃PO₄", "note": "Binding first. The cluster's form has OH(Al) and OH(Al)(Al) in place of the named form's O(Al)(Al) and OH₂(Al), since none was found that is clearly lower by ωB97M-V.", "ωB97M-V": 52.6, "PBE0-D3(BJ)": 43.9, "r²SCAN-D4": 45.4, "LC-ωPBE-D3(BJ)": 50.2, "ωB97M-V in C-PCM": 56.0}, {"member": "H₂PO₄⁻", "note": "Binding first. The cluster's form has OH(Al) and OH(Al)(Al) in place of the named form's O(Al)(Al) and OH₂(Al), since none was found that is clearly lower by ωB97M-V.", "ωB97M-V": 33.6, "PBE0-D3(BJ)": 22.5, "r²SCAN-D4": 29.8, "LC-ωPBE-D3(BJ)": 32.1, "ωB97M-V in C-PCM": 35.6}, {"member": "H₂SO₄", "note": "Binding first. Its zero leaves out the coming together of HSO₄⁻ and H₃O⁺ from a dilute bath, whose free energy is +21 kJ/mol by ωB97M-V at 1 mol/L, from three waters round each. The cluster's form has OH(Al) and OH(Al)(Al) in place of the named form's O(Al)(Al) and OH₂(Al), since none was found that is clearly lower by ωB97M-V.", "ωB97M-V": 69.1, "PBE0-D3(BJ)": 61.6, "r²SCAN-D4": 58.8, "LC-ωPBE-D3(BJ)": 65.6, "ωB97M-V in C-PCM": 75.5}, {"member": "HCl", "note": "Binding first. Its zero leaves out the coming together of Cl⁻ and H₃O⁺ from a dilute bath, whose free energy is +22 kJ/mol by ωB97M-V at 1 mol/L, from three waters round each. The cluster's form has OH(Al) and OH(Al)(Al) in place of the named form's O(Al)(Al) and OH₂(Al), since none was found that is clearly lower by ωB97M-V. Its record lists a doubt.", "ωB97M-V": 52.4, "PBE0-D3(BJ)": 56.0, "r²SCAN-D4": 53.9, "LC-ωPBE-D3(BJ)": 51.3, "CCSD(T)": 52.8, "ωB97M-V in C-PCM": 54.7}, {"member": "HBr", "note": "Direct. Its zero leaves out the coming together of Br⁻ and H₃O⁺ from a dilute bath, whose free energy is +25 kJ/mol by ωB97M-V at 1 mol/L, from three waters round each. The cluster's form has OH(Al) and OH(Al)(Al) in place of the named form's O(Al)(Al) and OH₂(Al), since none was found that is clearly lower by ωB97M-V. Its record lists a doubt.", "ωB97M-V": 64.5, "PBE0-D3(BJ)": 59.4, "r²SCAN-D4": 62.5, "LC-ωPBE-D3(BJ)": 60.9, "ωB97M-V in C-PCM": 75.8}, {"member": "Cl⁻", "note": "Binding first. The cluster's form has OH(Al) and OH(Al)(Al) in place of the named form's O(Al)(Al) and OH₂(Al), since none was found that is clearly lower by ωB97M-V.", "ωB97M-V": 45.7, "PBE0-D3(BJ)": 47.5, "r²SCAN-D4": 45.6, "LC-ωPBE-D3(BJ)": 48.6, "ωB97M-V in C-PCM": 37.4}, {"member": "NH₃", "note": "Binding first. The cluster's form has OH(Al) and OH(Al)(Al) in place of the named form's O(Al)(Al) and OH₂(Al), since none was found that is clearly lower by ωB97M-V.", "ωB97M-V": 49.9, "PBE0-D3(BJ)": 53.5, "r²SCAN-D4": 50.2, "LC-ωPBE-D3(BJ)": 51.6, "ωB97M-V in C-PCM": 53.0}, {"member": "water, helped by NH₃", "note": "Hydrolysis. The cluster's form has OH(Al) and OH(Al)(Al) in place of the named form's O(Al)(Al) and OH₂(Al), since none was found that is clearly lower by ωB97M-V.", "ωB97M-V": 38.3, "PBE0-D3(BJ)": 42.6, "r²SCAN-D4": 38.4, "LC-ωPBE-D3(BJ)": 40.5, "ωB97M-V in C-PCM": 34.9}, {"member": "HO₂⁻, keeping its O–O bond", "note": "Binding first. The cluster's form has OH(Al) and OH(Al)(Al) in place of the named form's O(Al)(Al) and OH₂(Al), since none was found that is clearly lower by ωB97M-V.", "ωB97M-V": 42.0, "PBE0-D3(BJ)": 43.3, "r²SCAN-D4": 38.4, "LC-ωPBE-D3(BJ)": 43.7, "ωB97M-V in C-PCM": 42.6}, {"member": "H₂O₂, keeping its O–O bond", "note": "Binding first. The cluster's form has OH(Al) and OH(Al)(Al) in place of the named form's O(Al)(Al) and OH₂(Al), since none was found that is clearly lower by ωB97M-V.", "ωB97M-V": 50.8, "PBE0-D3(BJ)": 50.5, "r²SCAN-D4": 43.8, "LC-ωPBE-D3(BJ)": 50.6, "CCSD(T)": 56.1, "ωB97M-V in C-PCM": 53.3}, {"member": "acetic acid", "note": "Binding first. The cluster's form has OH(Al) and OH(Al)(Al) in place of the named form's O(Al)(Al) and OH₂(Al), since none was found that is clearly lower by ωB97M-V.", "ωB97M-V": 55.0, "PBE0-D3(BJ)": 52.4, "r²SCAN-D4": 53.4, "LC-ωPBE-D3(BJ)": 55.4, "ωB97M-V in C-PCM": 57.9}, {"member": "oxalic acid", "note": "Binding first. The cluster's form has OH(Al) and OH(Al)(Al) in place of the named form's O(Al)(Al) and OH₂(Al), since none was found that is clearly lower by ωB97M-V.", "ωB97M-V": 78.7, "PBE0-D3(BJ)": 73.5, "r²SCAN-D4": 72.4, "LC-ωPBE-D3(BJ)": 80.2, "ωB97M-V in C-PCM": 85.4}], "agreement": {"margin": 4.0, "all methods": {"on_each_member's_sign": {"agree": 15, "disagree": 0}, "on_each_pair's_order": {"agree": 72, "disagree": 5, "too_close_to_tell": 28}}, "PBE0-D3(BJ) against ωB97M-V": {"on_each_member's_sign": {"agree": 15, "disagree": 0}, "on_each_pair's_order": {"agree": 77, "disagree": 1, "too_close_to_tell": 27}, "mean_difference": -2.31, "mean_absolute_difference_as_percent_of_the_mean_size": 9.0, "mean_absolute_difference_in_changes_between_members_as_percent_of_their_mean_size": 37.3}, "r²SCAN-D4 against ωB97M-V": {"on_each_member's_sign": {"agree": 15, "disagree": 0}, "on_each_pair's_order": {"agree": 82, "disagree": 0, "too_close_to_tell": 23}, "mean_difference": -3.54, "mean_absolute_difference_as_percent_of_the_mean_size": 7.6, "mean_absolute_difference_in_changes_between_members_as_percent_of_their_mean_size": 25.8}, "LC-ωPBE-D3(BJ) against ωB97M-V": {"on_each_member's_sign": {"agree": 15, "disagree": 0}, "on_each_pair's_order": {"agree": 82, "disagree": 0, "too_close_to_tell": 23}, "mean_difference": -0.373, "mean_absolute_difference_as_percent_of_the_mean_size": 3.5, "mean_absolute_difference_in_changes_between_members_as_percent_of_their_mean_size": 15.6}, "ωB97M-V in C-PCM against ωB97M-V": {"on_each_member's_sign": {"agree": 15, "disagree": 0}, "on_each_pair's_order": {"agree": 85, "disagree": 0, "too_close_to_tell": 20}, "mean_difference": 2.47, "mean_absolute_difference_as_percent_of_the_mean_size": 10.1, "mean_absolute_difference_in_changes_between_members_as_percent_of_their_mean_size": 44.2}, "CCSD(T) against ωB97M-V": {"on_each_member's_sign": {"agree": 5, "disagree": 0}, "on_each_pair's_order": {"agree": 7, "disagree": 0, "too_close_to_tell": 3}, "mean_difference": 2.82, "mean_absolute_difference_as_percent_of_the_mean_size": 6.3, "mean_absolute_difference_in_changes_between_members_as_percent_of_their_mean_size": 17.1}}}, {"quantity": "the path's highest free energy above the separate reactants at 25 °C, in kJ/mol", "methods_and_checks": ["Each cluster is a free molecule, whose name gives the bond that breaks after a dash, or as atoms 1 and 2 of its SMILES, and one step's rate isn't a film's etch rate. The functionals' values are def2-TZVPD single points by PySCF 2.15.1, in SMD water unless another continuum is named, on B3LYP-D4's structures, which a learned potential proposed, and with B3LYP-D4's vibrations. Any CCSD(T) is Psi4 1.11's DLPNO, with MP2's correction to the basis limit and ωB97M-V's solvation. The separate reactants are the cluster alone, and the etchant with its waters, each at 1 mol/L but for water, which is pure. Every method's barrier is along the path whose top is the lowest found by ωB97M-V, though it may start from a minimum beside that path, and every method's highest free energy is on that same path, which needn't be the lowest by the other methods. These calculations missed their check against measurements. ωB97M-V's barriers are 13 kJ/mol (17%) off on average for molecules in water, and order 49 of 53 clearly different pairs rightly, but its differences are about as far off as the measured ones are large. Against films' etch rates it's 27 kJ/mol (30%) off for Si, Ge and their compounds, and 44 (54%) too low for metals' oxides. It orders only 24 of 35 clear pairs of films rightly, and wrongly makes nitride faster than silica in dilute HF, and Ge slower than Si in H₂O₂.", "A metal starts with at most four neighbours here, fewer than it has in many solids, and so may react far more easily than its film. Its levels include its uptake of water, which is taken to be fast, so they aren't like for like with a nonmetal's. It can take up only the case's own few waters, which it shares with any second metal, so it may still have too few.", {"for": ["OH⁻", "H₃O⁺ (hydrolysis)", "water, helped by NH₃"], "about": "Water's own path also runs in such a bath, so a barrier above water's doesn't mean that this etchant slows the step."}, {"for": ["H₂SO₄", "HCl", "HBr"], "about": "The etchant's parts start together, and the cost of bringing them together from a dilute bath is left out."}], "members": [{"member": "water", "ωB97M-V": 24.2, "PBE0-D3(BJ)": 19.4, "r²SCAN-D4": 12.1, "LC-ωPBE-D3(BJ)": 26.3, "CCSD(T)": 31.1, "ωB97M-V in C-PCM": 11.2}, {"member": "OH⁻", "ωB97M-V": -32.4, "PBE0-D3(BJ)": -29.2, "r²SCAN-D4": -36.3, "LC-ωPBE-D3(BJ)": -23.1, "CCSD(T)": -28.3, "ωB97M-V in C-PCM": -54.9}, {"member": "H₃O⁺ (hydrolysis)", "ωB97M-V": 8.1, "PBE0-D3(BJ)": 10.6, "r²SCAN-D4": -1.0, "LC-ωPBE-D3(BJ)": 11.8, "CCSD(T)": 16.5, "ωB97M-V in C-PCM": 5.6}, {"member": "H₃PO₄", "ωB97M-V": -15.9, "PBE0-D3(BJ)": -17.8, "r²SCAN-D4": -27.9, "LC-ωPBE-D3(BJ)": -16.2, "ωB97M-V in C-PCM": -28.6}, {"member": "H₂PO₄⁻", "ωB97M-V": -10.2, "PBE0-D3(BJ)": -8.4, "r²SCAN-D4": -19.6, "LC-ωPBE-D3(BJ)": -9.6, "ωB97M-V in C-PCM": -33.2}, {"member": "H₂SO₄", "ωB97M-V": -33.9, "PBE0-D3(BJ)": -31.9, "r²SCAN-D4": -43.5, "LC-ωPBE-D3(BJ)": -34.9, "ωB97M-V in C-PCM": -46.5}, {"member": "HCl", "ωB97M-V": -5.4, "PBE0-D3(BJ)": 10.5, "r²SCAN-D4": 0.2, "LC-ωPBE-D3(BJ)": -1.2, "CCSD(T)": -3.8, "ωB97M-V in C-PCM": -18.8}, {"member": "HBr", "ωB97M-V": 13.6, "PBE0-D3(BJ)": 22.2, "r²SCAN-D4": 15.6, "LC-ωPBE-D3(BJ)": 15.9, "ωB97M-V in C-PCM": 8.2}, {"member": "Cl⁻", "ωB97M-V": 45.7, "PBE0-D3(BJ)": 42.3, "r²SCAN-D4": 36.4, "LC-ωPBE-D3(BJ)": 48.6, "ωB97M-V in C-PCM": 25.7}, {"member": "NH₃", "ωB97M-V": 21.3, "PBE0-D3(BJ)": 19.8, "r²SCAN-D4": 14.0, "LC-ωPBE-D3(BJ)": 26.2, "ωB97M-V in C-PCM": 6.5}, {"member": "water, helped by NH₃", "ωB97M-V": 1.8, "PBE0-D3(BJ)": -1.0, "r²SCAN-D4": -7.3, "LC-ωPBE-D3(BJ)": 3.4, "ωB97M-V in C-PCM": -9.3}, {"member": "HO₂⁻, keeping its O–O bond", "ωB97M-V": -4.3, "PBE0-D3(BJ)": -5.5, "r²SCAN-D4": -12.9, "LC-ωPBE-D3(BJ)": 3.8, "ωB97M-V in C-PCM": -23.7}, {"member": "H₂O₂, keeping its O–O bond", "ωB97M-V": 34.9, "PBE0-D3(BJ)": 36.6, "r²SCAN-D4": 20.3, "LC-ωPBE-D3(BJ)": 38.7, "CCSD(T)": 46.0, "ωB97M-V in C-PCM": 25.8}, {"member": "acetic acid", "ωB97M-V": 9.4, "PBE0-D3(BJ)": 13.2, "r²SCAN-D4": 1.6, "LC-ωPBE-D3(BJ)": 14.1, "ωB97M-V in C-PCM": 2.5}, {"member": "oxalic acid", "ωB97M-V": -16.6, "PBE0-D3(BJ)": -9.4, "r²SCAN-D4": -24.0, "LC-ωPBE-D3(BJ)": -13.7, "ωB97M-V in C-PCM": -9.9}], "agreement": {"margin": 4.0, "all methods": {"on_each_member's_sign": {"agree": 10, "disagree": 1, "too_close_to_tell": 4}, "on_each_pair's_order": {"agree": 83, "disagree": 7, "too_close_to_tell": 15}}, "PBE0-D3(BJ) against ωB97M-V": {"on_each_member's_sign": {"agree": 13, "disagree": 1, "too_close_to_tell": 1}, "on_each_pair's_order": {"agree": 92, "disagree": 1, "too_close_to_tell": 12}, "mean_difference": 2.07, "mean_absolute_difference_as_percent_of_the_mean_size": 22.4, "mean_absolute_difference_in_changes_between_members_as_percent_of_their_mean_size": 21.8}, "r²SCAN-D4 against ωB97M-V": {"on_each_member's_sign": {"agree": 11, "disagree": 0, "too_close_to_tell": 4}, "on_each_pair's_order": {"agree": 95, "disagree": 1, "too_close_to_tell": 9}, "mean_difference": -7.51, "mean_absolute_difference_as_percent_of_the_mean_size": 46.0, "mean_absolute_difference_in_changes_between_members_as_percent_of_their_mean_size": 20.0}, "LC-ωPBE-D3(BJ) against ωB97M-V": {"on_each_member's_sign": {"agree": 12, "disagree": 0, "too_close_to_tell": 3}, "on_each_pair's_order": {"agree": 98, "disagree": 0, "too_close_to_tell": 7}, "mean_difference": 3.32, "mean_absolute_difference_as_percent_of_the_mean_size": 18.9, "mean_absolute_difference_in_changes_between_members_as_percent_of_their_mean_size": 11.7}, "ωB97M-V in C-PCM against ωB97M-V": {"on_each_member's_sign": {"agree": 13, "disagree": 0, "too_close_to_tell": 2}, "on_each_pair's_order": {"agree": 89, "disagree": 4, "too_close_to_tell": 12}, "mean_difference": -12.0, "mean_absolute_difference_as_percent_of_the_mean_size": 69.5, "mean_absolute_difference_in_changes_between_members_as_percent_of_their_mean_size": 33.1}, "CCSD(T) against ωB97M-V": {"on_each_member's_sign": {"agree": 4, "disagree": 0, "too_close_to_tell": 1}, "on_each_pair's_order": {"agree": 10, "disagree": 0}, "mean_difference": 6.42, "mean_absolute_difference_as_percent_of_the_mean_size": 30.6, "mean_absolute_difference_in_changes_between_members_as_percent_of_their_mean_size": 14.2}}}, {"quantity": "the free energy of the whole reaction with the neutral reagent, between separate molecules with no explicit water at 25 °C, in kJ/mol", "methods_and_checks": ["Each cluster is a free molecule, whose name gives the bond that breaks after a dash, or as atoms 1 and 2 of its SMILES, and one step's rate isn't a film's etch rate. The functionals' values are def2-TZVPD single points by PySCF 2.15.1, in SMD water unless another continuum is named, on B3LYP-D4's structures, which a learned potential proposed, and with B3LYP-D4's vibrations. Any CCSD(T) is Psi4 1.11's DLPNO, with MP2's correction to the basis limit and ωB97M-V's solvation. The separate reactants are the cluster alone, and the etchant with its waters, each at 1 mol/L but for water, which is pure.", "Against eight measured equilibria, ωB97M-V's net reactions are 28 kJ/mol (109%) too favourable for the four in which HF replaces a borate's OH, and 6 (47%) off on average for the rest."], "members": [{"member": "water", "note": "The form of [OH][Al]([OH])(<-[OH2])[O][Al]([OH])([OH])<-[OH2] that is used has OH(Al) and OH(Al)(Al) in place of the named form's O(Al)(Al) and OH₂(Al), since none was found that is clearly lower by ωB97M-V.", "ωB97M-V": 35.4, "PBE0-D3(BJ)": 43.2, "r²SCAN-D4": 42.8, "LC-ωPBE-D3(BJ)": 40.5, "CCSD(T)": 34.5, "ωB97M-V in C-PCM": 46.8}, {"member": "H₃PO₄", "note": "The form of [OH][Al]([OH])(<-[OH2])[O][Al]([OH])([OH])<-[OH2] that is used has OH(Al) and OH(Al)(Al) in place of the named form's O(Al)(Al) and OH₂(Al), since none was found that is clearly lower by ωB97M-V.", "ωB97M-V": -2.0, "PBE0-D3(BJ)": 2.3, "r²SCAN-D4": 3.4, "LC-ωPBE-D3(BJ)": 0.0, "CCSD(T)": -4.8, "ωB97M-V in C-PCM": 3.6}, {"member": "H₂SO₄", "note": "The form of [OH][Al]([OH])(<-[OH2])[O][Al]([OH])([OH])<-[OH2] that is used has OH(Al) and OH(Al)(Al) in place of the named form's O(Al)(Al) and OH₂(Al), since none was found that is clearly lower by ωB97M-V. The form of O=S(=O)(O)[O][Al]([OH])([OH])<-[OH2] that is used has O(S) and OH₂(Al) in place of the named form's OH(Al) and OH(S), since none was found that is clearly lower by ωB97M-V.", "ωB97M-V": -18.9, "PBE0-D3(BJ)": -14.7, "r²SCAN-D4": -11.4, "LC-ωPBE-D3(BJ)": -19.3, "CCSD(T)": -20.8, "ωB97M-V in C-PCM": 12.4}, {"member": "HCl", "note": "The form of [OH][Al]([OH])(<-[OH2])[O][Al]([OH])([OH])<-[OH2] that is used has OH(Al) and OH(Al)(Al) in place of the named form's O(Al)(Al) and OH₂(Al), since none was found that is clearly lower by ωB97M-V.", "ωB97M-V": -2.1, "PBE0-D3(BJ)": 1.4, "r²SCAN-D4": 5.1, "LC-ωPBE-D3(BJ)": 1.3, "CCSD(T)": -3.4, "ωB97M-V in C-PCM": 12.3}, {"member": "HBr", "note": "The form of [OH][Al]([OH])(<-[OH2])[O][Al]([OH])([OH])<-[OH2] that is used has OH(Al) and OH(Al)(Al) in place of the named form's O(Al)(Al) and OH₂(Al), since none was found that is clearly lower by ωB97M-V.", "ωB97M-V": -1.1, "PBE0-D3(BJ)": 1.1, "r²SCAN-D4": 6.9, "LC-ωPBE-D3(BJ)": 1.2, "CCSD(T)": -2.3, "ωB97M-V in C-PCM": 13.3}, {"member": "NH₃", "note": "The form of [OH][Al]([OH])(<-[OH2])[O][Al]([OH])([OH])<-[OH2] that is used has OH(Al) and OH(Al)(Al) in place of the named form's O(Al)(Al) and OH₂(Al), since none was found that is clearly lower by ωB97M-V. The form of [NH2][Al]([OH])([OH])<-[OH2] that is used has NH₃(Al) and OH(Al) in place of the named form's NH₂(Al) and OH₂(Al), since none was found that is clearly lower by ωB97M-V.", "ωB97M-V": 10.4, "PBE0-D3(BJ)": 13.9, "r²SCAN-D4": 16.5, "LC-ωPBE-D3(BJ)": 10.1, "CCSD(T)": 8.9, "ωB97M-V in C-PCM": 21.7}, {"member": "H₂O₂, keeping its O–O bond", "note": "The form of [OH][Al]([OH])(<-[OH2])[O][Al]([OH])([OH])<-[OH2] that is used has OH(Al) and OH(Al)(Al) in place of the named form's O(Al)(Al) and OH₂(Al), since none was found that is clearly lower by ωB97M-V.", "ωB97M-V": 50.1, "PBE0-D3(BJ)": 59.3, "r²SCAN-D4": 56.1, "LC-ωPBE-D3(BJ)": 57.1, "CCSD(T)": 48.1, "ωB97M-V in C-PCM": 62.5}, {"member": "acetic acid", "note": "The form of [OH][Al]([OH])(<-[OH2])[O][Al]([OH])([OH])<-[OH2] that is used has OH(Al) and OH(Al)(Al) in place of the named form's O(Al)(Al) and OH₂(Al), since none was found that is clearly lower by ωB97M-V.", "ωB97M-V": 26.6, "PBE0-D3(BJ)": 30.1, "r²SCAN-D4": 30.0, "LC-ωPBE-D3(BJ)": 30.0, "CCSD(T)": 27.0, "ωB97M-V in C-PCM": 32.4}, {"member": "oxalic acid", "note": "The form of [OH][Al]([OH])(<-[OH2])[O][Al]([OH])([OH])<-[OH2] that is used has OH(Al) and OH(Al)(Al) in place of the named form's O(Al)(Al) and OH₂(Al), since none was found that is clearly lower by ωB97M-V.", "ωB97M-V": 14.6, "PBE0-D3(BJ)": 17.2, "r²SCAN-D4": 18.2, "LC-ωPBE-D3(BJ)": 17.2, "CCSD(T)": 16.6, "ωB97M-V in C-PCM": 20.9}], "agreement": {"margin": 4.0, "all methods": {"on_each_member's_sign": {"agree": 5, "disagree": 1, "too_close_to_tell": 3}, "on_each_pair's_order": {"agree": 29, "disagree": 1, "too_close_to_tell": 6}}, "PBE0-D3(BJ) against ωB97M-V": {"on_each_member's_sign": {"agree": 6, "disagree": 0, "too_close_to_tell": 3}, "on_each_pair's_order": {"agree": 32, "disagree": 0, "too_close_to_tell": 4}, "mean_difference": 4.53, "mean_absolute_difference_as_percent_of_the_mean_size": 25.3, "mean_absolute_difference_in_changes_between_members_as_percent_of_their_mean_size": 9.9}, "r²SCAN-D4 against ωB97M-V": {"on_each_member's_sign": {"agree": 6, "disagree": 0, "too_close_to_tell": 3}, "on_each_pair's_order": {"agree": 32, "disagree": 0, "too_close_to_tell": 4}, "mean_difference": 6.07, "mean_absolute_difference_as_percent_of_the_mean_size": 33.9, "mean_absolute_difference_in_changes_between_members_as_percent_of_their_mean_size": 7.7}, "LC-ωPBE-D3(BJ) against ωB97M-V": {"on_each_member's_sign": {"agree": 6, "disagree": 0, "too_close_to_tell": 3}, "on_each_pair's_order": {"agree": 33, "disagree": 0, "too_close_to_tell": 3}, "mean_difference": 2.79, "mean_absolute_difference_as_percent_of_the_mean_size": 16.4, "mean_absolute_difference_in_changes_between_members_as_percent_of_their_mean_size": 10.8}, "CCSD(T) against ωB97M-V": {"on_each_member's_sign": {"agree": 6, "disagree": 0, "too_close_to_tell": 3}, "on_each_pair's_order": {"agree": 33, "disagree": 0, "too_close_to_tell": 3}, "mean_difference": -1.02, "mean_absolute_difference_as_percent_of_the_mean_size": 8.7, "mean_absolute_difference_in_changes_between_members_as_percent_of_their_mean_size": 6.2}, "ωB97M-V in C-PCM against ωB97M-V": {"on_each_member's_sign": {"agree": 5, "disagree": 1, "too_close_to_tell": 3}, "on_each_pair's_order": {"agree": 29, "disagree": 1, "too_close_to_tell": 6}, "mean_difference": 12.5, "mean_absolute_difference_as_percent_of_the_mean_size": 70.0, "mean_absolute_difference_in_changes_between_members_as_percent_of_their_mean_size": 31.6}}}]}